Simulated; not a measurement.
{"formula": "Ba3RuN3", "space_group": "Cmcm", "property": "plasma frequency and Fermi velocity", "method": {"name": "r²SCAN", "program": "The DFT code and BoltzTraP2 26.3.1", "known_error": "In our tests on 28 metals, its plasma frequencies missed the measured ones by 13% in the median and were mostly too high, most of all in the magnets Fe and FeSn, at 1.7 and 2.6 times the measured."}, "notes": ["BoltzTraP2 interpolated the bands from 2178 irreducible k-points. The sums over the Fermi surface are at 300 K, without spin–orbit coupling. The plasma frequency is Drude's, unscreened. All electrons are taken to have one mean free path λ, which isn't calculated. Correlations that make electrons heavier are left out.", "These are the figures of the magnetic order that is given, and can change much with that order.", "The remaining notes are on the crystal's structure and ground state.", "r²SCAN can give a metal moments that are too large, or that the real one lacks, and can choose the wrong order."], "caution": "Some of these results are doubtful; see the notes after them.", "values": {"plasma_frequency_eV": 0.49, "rms_fermi_velocity_1e5_m_per_s": 1.24, "resistivity_times_mean_free_path_1e-16_ohm_m2": 295, "lowest_plasma_frequency_eV": 0.42, "highest_plasma_frequency_eV": 0.56, "resistivity_times_mean_free_path_along_best_axis_1e-16_ohm_m2": 240, "resistivity_times_mean_free_path_along_worst_axis_1e-16_ohm_m2": 378}, "structure": {"cell": {"a": 9.131, "b": 11.232, "c": 5.814}, "sites": [["Ba", "4c", 0, 0.1086, 0.25], ["Ba", "8g", 0.2015, 0.381, 0.25], ["Ru", "4c", 0, 0.7002, 0.25], ["N", "4c", 0, 0.8728, 0.25], ["N", "8g", 0.1848, 0.6334, 0.25]], "relaxed_in": "r²SCAN", "starting_structure": "a calculated one from the Alexandria database"}, "ground_state": {"method": "r²SCAN", "program": "dft", "energy_above_hull_meV_per_atom": 45, "magnetic_order": "antiferromagnetic"}, "notes_on_the_results": {"notes": ["The plasma frequency is 0.56 eV along a, 0.47 along c and 0.42 along b, with a root mean square of 0.49. On their own k-mesh, these sums have 0.13 states per eV and atom at the Fermi level.", "The resistivity times λ is 240 × 10⁻¹⁶ Ω m² along a, 298 along c and 378 along b, with a harmonic mean of 295.", "In this method it has few carriers, whose number rests on a slight overlap of the bands, so these figures are only rough.", "The remaining notes are on the crystal's structure and ground state.", "The crystal lies 45 meV per atom above another structure of this formula, one from the Materials Project in space group P6_3/m.", "The ground state's bands, in r²SCAN, touch or overlap only slightly, and that functional can close a real gap.", "The ground state leaves out spin–orbit coupling, which is strong on Ru, and can change or remove the moments, and with them the order and any gap."]}, "run_times": {"this_property": ["r²SCAN single point with band energies, 11 runs (14 atoms, 288 k-points, spin-polarised): from 55 s (bands at 54 k-points) to 3.2 min (bands at 726 k-points) on 16 vCPUs (Intel Xeon), summing to 25 min.", "BoltzTraP2, band interpolation and Boltzmann transport, 5 runs (14 atoms, 10 bands): from 3 s (324 irreducible k-points) to 39 s (2,178 irreducible k-points) on 4 vCPUs (AMD EPYC), summing to 58 s.", "Together these used 6.7 vCPU-hours."]}}